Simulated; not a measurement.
{"formula": "KPb2Cl5", "space_group": "P2_1/c", "property": "an insulator's optical gap, which is its quasiparticle gap less the exciton's binding", "method": {"name": "G₀W₀ with the Bethe–Salpeter equation, starting from the crystal as relaxed in r²SCAN+rVV10", "program": "dft", "as_run": ["Optical gap by G₀W₀ and the Bethe–Salpeter equation, in the DFT code, from r²SCAN's states on its structure from r²SCAN+rVV10. Spin–orbit coupling, phonons and the ions' screening are left out."], "by_quantity": ["optical gap: G₀W₀ and the Bethe–Salpeter equation, for the lowest exciton, which may be dark or indirect; estimated for the indirect exciton, with the direct one at 5.08 eV"], "in_general": "The lowest singlet exciton's binding energy is taken off G₀W₀'s gap from r²SCAN, which copper can make 1 eV too low. Spin–orbit coupling, phonons and the ions' screening are left out. The result missed 45 measured optical gaps above 3 eV by 0.4 eV on average, against HSE06's 0.8. It was 0.3 eV too high in d⁰ and f⁰ oxides under 5 eV, probably partly because our basis is incomplete, and averaged 0.3 too low above 5 eV. The DFT code calculates the quasiparticle levels and solves the equation. Our own scripts extrapolate both in k-points and basis, subtract the binding from the gap, and use the Wannier–Mott formula for an exciton that is too wide.", "caveats": ["No parameter was fitted to measurement, but r²SCAN is G₀W₀'s usual start here because it came nearest to measured gaps in tests, which may have included this crystal."]}, "notes": ["Optical gap by G₀W₀ and the Bethe–Salpeter equation, in the DFT code, from r²SCAN's states on its structure from r²SCAN+rVV10. Spin–orbit coupling, phonons and the ions' screening are left out."], "caution": "Some of these results are doubtful; see the notes after them.", "values": {"optical_gap_by_G₀W₀_and_the_Bethe–Salpeter_equation_in_eV": "4.94 (estimated for the indirect exciton, with the direct one at 5.08 eV)", "energy_of_the_lowest_direct_exciton_by_G₀W₀_and_the_Bethe–Salpeter_equation_in_eV": 5.08, "excess_of_the_least_direct_gap_over_the_band_gap_by_G₀W₀_before_the_exciton_in_eV": 0.14, "binding_energy_of_the_exciton_that_the_optical_gap_counts_in_eV": 0.69, "band_gap_by_G₀W₀_before_the_exciton_in_eV": 5.63, "is_found_to_have_a_dark_or_weak_lowest_exciton_with_no_bright_line_within_0.4_eV_(counted_as_no_if_its_brightness_isn't_calculated)": false}, "structure": {"cell": {"a": 8.81, "b": 7.871, "c": 12.409, "beta": 89.98}, "sites": [["K", "4e", 0.0088, 0.0513, 0.3302], ["Pb", "4e", 0.2449, 0.5689, 0.4931], ["Pb", "4e", 0.5065, 0.0124, 0.3248], ["Cl", "4e", 0.0422, 0.1786, 0.0843], ["Cl", "4e", 0.2638, 0.6891, 0.7222], ["Cl", "4e", 0.2702, 0.156, 0.8113], ["Cl", "4e", 0.2747, 0.5386, 0.9988], ["Cl", "4e", 0.4571, 0.1671, 0.0978]], "relaxed_in": "r²SCAN+rVV10", "starting_structure": "a measured one from the Crystallography Open Database"}, "notes_on_the_results": {"notes": ["Band gap by G₀W₀: 5.63 eV, indirect, from Γ to the zone-boundary point k = (0, 0.5, 0.5). The least direct gap is 5.77 eV, at a point near k = (0.06, 0.25, 0.2). Here k is in the reciprocal axes of the conventional cell.", "On r²SCAN's bands, all moved by one shift, the equation binds the lowest singlet exciton by 0.69 eV below the least direct gap, with an electronic permittivity of 3.56 in the random-phase approximation, after numerical corrections to the 0.63 and 0.63 eV that meshes of 8 and 18 k-points give. G₀W₀'s own levels, by a run on a coarse mesh, hardly change that.", "Whether the lowest singlet is bright is not settled, since a finer mesh or more bands may change the order of the lowest levels.", "Optical gap: 4.94 eV, with a numerical error of about 0.08 eV. That is an estimate of the indirect exciton's energy. Only the direct exciton is calculated, which lies at 5.08 eV, and the indirect one is taken to be bound as strongly. A compact exciton gains less from an indirect gap, so the real edge may lie somewhat higher. Light makes an indirect exciton only with a phonon, so absorption begins weakly.", "Spin–orbit coupling narrows r²SCAN's gap by 0.67 eV, which isn't included."], "on_the_method": {"caveats": ["Optical gap: 4.94 eV, with a numerical error of about 0.08 eV. That is an estimate of the indirect exciton's energy."], "uncertainty_of_the_calculation": {"optical gap": "0.08 eV"}}}, "run_times": {"this_calculation": ["G₀W₀@r²SCAN quasiparticle energies with their ground state, 2 runs (32 atoms): 8.1 min (1 k-point, 2,278 bands, 105 eV screening cutoff) and 19 min (4 k-points, 2,098 bands, 100 eV screening cutoff) on 16 vCPUs (Intel Xeon).", "G₀W₀@r²SCAN quasiparticle energies with their ground state, 3 runs (32 atoms): from 11 min (1 k-point, 4,318 bands, 165 eV screening cutoff) to 59 min (1 k-point, 8,368 bands, 260 eV screening cutoff) on 60 vCPUs (Intel Xeon), summing to 83 min.", "G₀W₀@r²SCAN quasiparticle energies with their ground state (32 atoms, 1 k-point, 2,098 bands, 100 eV screening cutoff): 13 min on 4 vCPUs (AMD EPYC).", "r²SCAN+rVV10 single point with band energies (32 atoms, 18 k-points, bands at 1 k-point): 30 s on 16 vCPUs (AMD EPYC).", "r²SCAN single point, 2 runs (32 atoms): 13 s (48 k-points) and 26 s (18 k-points) on 16 vCPUs (Intel Xeon).", "r²SCAN single point with band energies, 7 runs (32 atoms): from 10 s (18 k-points, bands at 4 k-points) to 83 s (48 k-points, bands at 53 k-points) on 16 vCPUs, summing to 4.9 min.", "r²SCAN DFPT permittivity and Born charges with their ground state (32 atoms, 18 k-points, 4×4×4 k-mesh for the field's response in a reduced basis): 16 min on 16 vCPUs (AMD EPYC).", "BSE@r²SCAN singlet and triplet excitons with their ground state and RPA screening, 3 runs (32 atoms, 60 valence and 12 conduction bands, 691 empty bands in the screening, 50 eV screening cutoff): from 2.0 min (8 k-points) to 5.2 min (18 k-points) on 16 vCPUs (AMD EPYC), summing to 12 min.", "BSE@r²SCAN singlet and triplet excitons with their ground state and RPA screening (32 atoms, 8 k-points, 68 valence and 47 conduction bands, 2,255 empty bands in the screening, 110 eV screening cutoff): 29 min on 32 vCPUs (Intel Xeon).", "BSE@G₀W₀@r²SCAN singlet exciton with its quasiparticle energies and ground state (32 atoms, 8 k-points, 60 valence and 12 conduction bands, 1,954 empty bands in the screening, 100 eV screening cutoff): 32 min on 16 vCPUs (AMD EPYC).", "r²SCAN+SOC single point with band energies (32 atoms, 18 k-points, with a search for the band edges over many further k-points): 62 min on 16 vCPUs (AMD EPYC).", "Together these used 140 vCPU-hours."]}}